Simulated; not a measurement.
{"formula": "Bi2TeSe2", "space_group": "R-3m", "property": "point defect", "of": {"defect": "Se vacancy"}, "method": {"name": "HSE06 supercell at one k-point, with the atoms held where r²SCAN+rVV10 left them after a search in PBEsol, and corrected for its size", "program": "VASP 6.6.1, with our DFT code for the band gap and the permittivities, and pydefect 0.10.1 for the correction", "known_error": "Seven anion vacancies' levels were 0.5 eV from measured ones on average."}, "notes": ["Charges from +2 to 0 were calculated, in a supercell of 50 atoms whose images lie 11.2 Å apart. There, at one mean-value k-point, away from Γ, VASP relaxed seven defect structures with PBEsol, and then, with r²SCAN+rVV10, the best at each charge that the defect held. A relaxation stops, often at its first step in the second functional, once it is predicted to gain under 4 meV more in the first or 8 meV in the second, and that gain is counted. One that runs out of steps may have up to 50 meV left. The size correction (after Kumagai and Oba) uses a static permittivity of 16 to 104 by axis.", "The remaining notes are on the crystal's structure and ground state.", "The ground state's two gaps alone don't show whether spin–orbit coupling has inverted the bands.", "Without spin–orbit coupling, the gap in r²SCAN+rVV10 of a compound of Pb, Bi or Po can be far wider than the real one, as it is in PbTe and Bi₂Te₃.", "With spin–orbit coupling a gap in r²SCAN+rVV10 is usually too narrow, unless the bands are inverted, so it needn't be nearer the real one than the gap without."], "caution": "Some of these results are doubtful; see the notes after them.", "structure": {"cell": {"a": 4.236, "c": 29.873}, "sites": [["Bi", "6c", 0, 0, 0.4043], ["Te", "3a", 0, 0, 0], ["Se", "6c", 0, 0, 0.2122]], "relaxed_in": "r²SCAN+rVV10", "starting_structure": "a calculated one from the Materials Project"}, "values": {"host_band_gap_eV": 1.19, "stable_charges": null, "transition_levels": [{"charges": "+2/0", "above_valence_band_eV": 0.96, "below_conduction_band_eV": 0.24}]}, "ground_state": {"method": "r²SCAN+rVV10", "program": "our DFT code", "energy_above_hull_meV_per_atom": 41, "magnetic_order": "none"}, "notes_on_the_results": {"notes": ["VASP then ran HSE06 on three of the defect's structures and on the perfect cell, with the atoms held. Those are the states that were stable in r²SCAN or might become so, and the hybrid hasn't tested any other charge. The valence-band top is the perfect cell's highest level, moved by r²SCAN's step from its k-point to the true top, and the gap of 1.2 eV is HSE06's by our DFT code. These values leave out spin–orbit coupling, which narrows the ground state's gap by 0.92 eV.", "The study in r²SCAN has these doubts. A separate search, for the crystal's doping limits, found this defect lower, with a formation energy at the valence-band top of 3.18 eV at a charge of −2 and 3.75 eV at −3. So which charges are stable isn't settled, nor is any level or energy that this undercuts. The hybrid ran only on its structures, so a level beside a charge of −2 and −3 isn't settled here either.", "As the Fermi level rises through the gap, the defect's charge seems to go from +2 to 0. (+2/0) lies 0.96 eV above the valence-band top and 0.24 eV below the conduction-band bottom. It takes more than one electron at once (negative U), and there the charge +1 lies 0.14 eV higher. No negative state was found to be stable in the gap.", "Counting from the valence-band top, the study from r²SCAN+rVV10's energies, in the same gap, has (+2/0) at 0.81 eV.", "At a charge of +2, its 3 nearest Bi (at first 2.87 Å away) move about 0.2 Å outwards. At a charge of 0, its 3 nearest Bi (at first 2.87 Å away) move about 0.15 Å inwards.", "No run was made at a negative charge, since the search stops where PBEsol shows no level of the defect's own for more electrons, so such a state isn't ruled out.", "The remaining notes are on the crystal's structure and ground state.", "Another structure of this formula, one from the Materials Project in space group R3m, lies 40 meV per atom below the crystal."]}, "run_times": {"this_property": ["Our DFT code, r²SCAN single point, 2 runs (5 atoms): 6 s (81 k-points) and 6 s (338 k-points) on 4 vCPUs (Intel Xeon).", "Our DFT code, r²SCAN single point with band energies, 4 runs (5 atoms): from 5 s (121 k-points, bands at 4 k-points) to 8 s (81 k-points, bands at 59 k-points) on 4 vCPUs, summing to 26 s.", "Our DFT code, HSE06 single point with band energies (5 atoms, 100 k-points, bands at 7 k-points): 65 s on 16 vCPUs (AMD EPYC).", "Our DFT code, r²SCAN DFPT Γ-point phonons, permittivity and Born charges with their ground state (5 atoms, 200 k-points, 1,350-point k-mesh for the density and further k-points of its own for the field's response): 44 s on 16 vCPUs (AMD EPYC).", "pydefect, finite-size charge corrections, 8 runs: 2 to 3 s each on 4 vCPUs (AMD EPYC), summing to 21 s.", "Its runs, timed or not, include those on the perfect crystal, and the semilocal search for the defect's structures."]}}